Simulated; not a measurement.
{"formula": "AgMo3O6(PO4)2", "space_group": "P2_1/m", "property": "phonon spectrum", "method": {"name": "harmonic phonons by finite displacements in r²SCAN+U", "program": "The DFT code for the forces and phonopy 4.13 for the interpolation, with our own scripts for the force constants and sums", "known_error": "In our tests of r²SCAN on magnetic insulators, mostly with a U, the highest optical frequency at Γ, without any longitudinal shift, was typically 1% from the measured one and at worst 35% (17 crystals), and the entropy, which lacks the spins' part, up to 22% too low (4)."}, "notes": ["The force constants are from frozen waves at 8 distinct wavevectors, on a superlattice that is at least 12 Å across.", "The LO–TO splitting is from Born charges and ε∞ found by perturbation theory with PBEsol+U, on the crystal as relaxed in PBEsol+U, with a U of 4.38 eV on Mo, so the longitudinal modes and the highest frequency are less sure than the rest.", "The optical frequencies at Γ are without the shift of the longitudinal modes.", "The sums over the modes are given whether or not the crystal survives to each temperature, and leave out anharmonicity, thermal expansion and the spins' part.", "An instability between the calculated wavevectors could be missed, as could a weak one to a uniform strain.", "The Debye temperature is that of a Debye spectrum with the same mean frequency, and can lie far from the usual one, which rests on the sound waves.", "The dispersion's lines are in the reciprocal axes of the conventional cell, and run from Γ up to the wave that doubles the primitive cell. A point with * is interpolated, which is least sure for the lowest branches, and can make a real mode imaginary. At ζ = 0 the longitudinal modes have their shift for that direction. Only the lowest and the highest modes are listed, and … stands for the rest.", "Wavevectors q are in the reciprocal axes of the conventional cell.", "The remaining notes are on the crystal's structure and ground state.", "The gap in r²SCAN+U may be too narrow, but a U on Mo or W can also open a gap in a crystal that is really a metal.", "r²SCAN+U can choose the wrong magnetic order, or give one to a crystal that really has none.", "A U can give moments to a compound with one d electron that really has none, as it does the metal SrVO₃, and VO₂, whose ions really pair."], "caution": "The crystal's structure or ground state is in some doubt; see the notes after the results.", "values": {"has_imaginary_modes": false, "highest_frequency_cm-1": 1204, "optical_frequencies_at_gamma_cm-1": [39, 54, 54, 55, 61, 64, 69, 71, 72, 87, 94, 96, 96, 104, 107, 111, 111, 118, 118, 131, 133, 139, 158, 160, 177, 183, 186, 190, 194, 200, 213, 218, 223, 227, 228, 229, 235, 236, 241, 243, 244, 246, 255, 257, 266, 271, 272, 278, 278, 280, 288, 291, 298, 301, 305, 317, 323, 334, 336, 344, 353, 355, 369, 376, 390, 396, 396, 403, 403, 419, 423, 454, 461, 473, 484, 527, 530, 539, 542, 545, 551, 551, 563, 583, 583, 626, 631, 641, 643, 647, 659, 740, 757, 924, 925, 946, 950, 968, 968, 969, 973, 985, 999, 1004, 1006, 1007, 1012, 1032, 1042, 1062, 1062, 1065, 1076, 1086, 1094, 1132, 1160], "highest_longitudinal_frequency_at_gamma_cm-1": 1204, "frequencies_at_zone_boundary_cm-1": {"q = (1/2, 0, 0)": [20, 25, 37, 50, 54, 55, 60, 64, 69, 70, 73, 73, 86, 89, 93, 96, 104, 107, 109, 117, 120, 121, 123, 140, 147, 156, 159, 176, 184, 187, 188, 190, 199, 208, 214, 219, 222, 224, 228, 236, 237, 238, 242, 244, 249, 260, 262, 266, 271, 272, 279, 280, 283, 289, 293, 294, 303, 307, 322, 325, 333, 338, 348, 355, 355, 368, 379, 389, 396, 398, 399, 405, 419, 422, 455, 462, 473, 485, 524, 526, 539, 543, 544, 551, 552, 563, 584, 585, 628, 629, 644, 645, 660, 683, 745, 788, 924, 926, 948, 950, 968, 969, 975, 979, 999, 1004, 1004, 1005, 1008, 1010, 1031, 1041, 1062, 1065, 1065, 1077, 1087, 1092, 1141, 1196], "q = (0, 0, 1/2)": [32, 32, 34, 45, 46, 60, 61, 66, 68, 71, 76, 76, 85, 89, 91, 98, 102, 107, 110, 111, 111, 115, 131, 133, 137, 154, 175, 176, 180, 186, 190, 193, 194, 214, 215, 221, 227, 228, 232, 236, 239, 243, 249, 250, 251, 252, 258, 262, 273, 274, 278, 278, 281, 283, 291, 301, 311, 312, 334, 340, 341, 342, 344, 355, 356, 368, 378, 391, 393, 396, 401, 406, 422, 423, 453, 465, 482, 483, 529, 530, 539, 542, 544, 547, 552, 563, 583, 586, 624, 628, 641, 652, 655, 678, 742, 759, 924, 925, 946, 952, 963, 968, 970, 970, 988, 1002, 1004, 1006, 1014, 1034, 1037, 1052, 1059, 1062, 1074, 1080, 1092, 1117, 1121, 1194], "q = (1/2, 0, 1/2)": [32, 43, 44, 47, 51, 58, 64, 66, 70, 71, 72, 75, 83, 89, 90, 98, 104, 104, 110, 110, 115, 117, 135, 137, 138, 156, 172, 173, 180, 186, 189, 191, 195, 206, 212, 222, 222, 228, 229, 236, 237, 240, 250, 254, 256, 257, 257, 261, 266, 268, 275, 277, 283, 285, 294, 301, 310, 314, 333, 334, 336, 338, 346, 354, 358, 368, 382, 391, 392, 397, 398, 407, 420, 423, 453, 462, 482, 483, 521, 526, 539, 543, 544, 547, 552, 562, 585, 586, 620, 631, 644, 646, 662, 695, 743, 791, 924, 925, 947, 950, 968, 969, 972, 980, 991, 1000, 1004, 1005, 1011, 1031, 1034, 1045, 1058, 1065, 1074, 1077, 1097, 1115, 1119, 1174], "q = (0, 1/2, 1/2)": [43, 43, 56, 56, 62, 62, 68, 68, 87, 87, 91, 91, 100, 100, 115, 115, 118, 118, 132, 132, 138, 138, 153, 153, 157, 157, 167, 167, 183, 183, 191, 191, 207, 207, 218, 218, 231, 231, 236, 236, 240, 240, 248, 248, 255, 255, 265, 265, 272, 272, 278, 278, 300, 300, 309, 309, 321, 321, 330, 330, 339, 339, 349, 349, 360, 360, 383, 383, 394, 394, 403, 403, 429, 429, 468, 468, 483, 483, 524, 524, 532, 532, 539, 539, 551, 551, 588, 588, 629, 629, 646, 646, 661, 661, 739, 739, 934, 934, 948, 948, 966, 966, 992, 992, 1007, 1007, 1023, 1023, 1032, 1032, 1042, 1042, 1057, 1057, 1073, 1073, 1098, 1098, 1161, 1161], "q = (1/2, 1/2, 1/2)": [44, 44, 50, 50, 60, 60, 70, 70, 94, 94, 96, 96, 99, 99, 115, 115, 119, 119, 133, 133, 137, 137, 153, 153, 160, 160, 162, 162, 183, 183, 187, 187, 207, 207, 217, 217, 228, 228, 234, 234, 238, 238, 249, 249, 256, 256, 268, 268, 273, 273, 278, 278, 299, 299, 312, 312, 320, 320, 329, 329, 340, 340, 349, 349, 359, 359, 381, 381, 394, 394, 403, 403, 430, 430, 467, 467, 484, 484, 520, 520, 530, 530, 539, 539, 550, 550, 589, 589, 631, 631, 651, 651, 662, 662, 748, 748, 934, 934, 947, 947, 973, 973, 990, 990, 1007, 1007, 1022, 1022, 1030, 1030, 1042, 1042, 1056, 1056, 1072, 1072, 1098, 1098, 1157, 1157], "q = (0, 1/2, 0)": [48, 48, 50, 50, 56, 56, 72, 72, 79, 79, 94, 94, 98, 98, 110, 110, 122, 122, 131, 131, 140, 140, 151, 151, 156, 156, 171, 171, 185, 185, 195, 195, 209, 209, 215, 215, 226, 226, 236, 236, 240, 240, 246, 246, 255, 255, 260, 260, 277, 277, 289, 289, 295, 295, 310, 310, 321, 321, 325, 325, 340, 340, 348, 348, 362, 362, 383, 383, 387, 387, 403, 403, 430, 430, 470, 470, 480, 480, 522, 522, 533, 533, 541, 541, 553, 553, 587, 587, 638, 638, 641, 641, 656, 656, 739, 739, 933, 933, 949, 949, 969, 969, 989, 989, 1002, 1002, 1023, 1023, 1034, 1034, 1039, 1039, 1057, 1057, 1080, 1080, 1097, 1097, 1159, 1159], "q = (1/2, 1/2, 0)": [50, 50, 52, 52, 55, 55, 68, 68, 92, 92, 96, 96, 101, 101, 111, 111, 121, 121, 133, 133, 136, 136, 155, 155, 158, 158, 164, 164, 184, 184, 193, 193, 203, 203, 216, 216, 228, 228, 230, 230, 237, 237, 244, 244, 258, 258, 261, 261, 277, 277, 291, 291, 296, 296, 311, 311, 324, 324, 326, 326, 339, 339, 348, 348, 362, 362, 382, 382, 387, 387, 403, 403, 430, 430, 470, 470, 479, 479, 520, 520, 530, 530, 540, 540, 552, 552, 588, 588, 637, 637, 652, 652, 655, 655, 749, 749, 934, 934, 948, 948, 974, 974, 991, 991, 1002, 1002, 1021, 1021, 1030, 1030, 1039, 1039, 1054, 1054, 1081, 1081, 1092, 1092, 1163, 1163]}, "dispersion_cm-1": {"(ζ, 0, 0)": {"ζ = 0": [0, 0, 0, 39, 54, 54, 55, 61, 64, 70, 71, 81, 87, 94, 96, 96, 104, "…", 1077, 1086, 1098, 1132, 1195], "ζ = 1/4*": [13, 17, 40, 41, 47, 55, 57, 62, 66, 69, 73, 80, 89, 91, 91, "…", 1077, 1086, 1095, 1136, 1196], "ζ = 1/2": [20, 25, 37, 50, 54, 55, 60, 64, 69, 70, 73, 73, 86, 89, 93, "…", 1077, 1087, 1092, 1141, 1196]}, "(0, ζ, 0)": {"ζ = 0": [0, 0, 0, 39, 54, 55, 57, 61, 64, 69, 71, 72, 87, 94, 96, 97, 106, "…", 1086, 1094, 1110, 1132, 1160], "ζ = 1/4*": [25, 30, 49, 50, 55, 59, 67, 72, 74, 78, 87, 88, 95, 105, 108, "…", 1083, 1094, 1105, 1146, 1159], "ζ = 1/2": [48, 48, 50, 50, 56, 56, 72, 72, 79, 79, 94, 94, 98, 98, 110, 110, 122, 122, 131, 131, 140, 140, 151, 151, 156, 156, 171, 171, 185, 185, "…", 1039, 1039, 1057, 1057, 1080, 1080, 1097, 1097, 1159, 1159]}, "(0, 0, ζ)": {"ζ = 0": [0, 0, 0, 39, 54, 54, 55, 61, 64, 69, 71, 73, 87, 94, 96, 96, 104, "…", 1086, 1093, 1102, 1132, 1188], "ζ = 1/4*": [16, 18, 42, 45, 47, 55, 59, 62, 64, 69, 75, 75, 85, 88, 92, "…", 1083, 1092, 1107, 1128, 1191], "ζ = 1/2": [32, 32, 34, 45, 46, 60, 61, 66, 68, 71, 76, 76, 85, 89, 91, "…", 1080, 1092, 1117, 1121, 1194]}}, "density_of_states": {"bin_width_cm-1": 100, "percent_of_modes": [11, 16, 19, 13, 6, 8, 5, 2, 0, 7, 11, 2, 0]}, "mean_frequency_cm-1": 447, "mean_frequency_by_element_cm-1": {"Ag": 65, "Mo": 274, "P": 646, "O": 482}, "debye_temperature_of_the_mean_frequency_K": 857, "widest_gap_cm-1": 133, "branch_groups": [{"branches": 72, "range_cm-1": [0, 407], "kinetic_energy_percent": {"O": 66, "Mo": 21}}, {"branches": 6, "range_cm-1": [419, 485], "kinetic_energy_percent": {"O": 94}}, {"branches": 8, "range_cm-1": [518, 563], "kinetic_energy_percent": {"O": 63, "P": 29}}, {"branches": 2, "range_cm-1": [583, 590], "kinetic_energy_percent": {"O": 69, "P": 28}}, {"branches": 6, "range_cm-1": [620, 715], "kinetic_energy_percent": {"O": 72, "P": 21}}, {"branches": 2, "range_cm-1": [735, 791], "kinetic_energy_percent": {"O": 91}}, {"branches": 2, "range_cm-1": [924, 934], "kinetic_energy_percent": {"O": 80, "Mo": 19}}, {"branches": 2, "range_cm-1": [944, 952], "kinetic_energy_percent": {"O": 86}}, {"branches": 20, "range_cm-1": [963, 1204], "kinetic_energy_percent": {"O": 76, "P": 21}}], "zero_point_energy_meV_per_atom": 83.0, "vibrational_free_energy_meV_per_atom": {"50 K": 83, "100 K": 81, "200 K": 71, "298 K": 54, "600 K": -30, "1000 K": -193}, "vibrational_entropy_J_per_K_mol_atoms": {"50 K": 2.0, "100 K": 5.8, "200 K": 13.2, "298 K": 19.4, "600 K": 33.2, "1000 K": 44.9}, "isochoric_heat_capacity_J_per_K_mol_atoms": {"50 K": 3.5, "100 K": 7.8, "200 K": 13.7, "298 K": 17.2, "600 K": 21.9, "1000 K": 23.7}, "isochoric_specific_heat_at_298_K_J_per_g_K": 0.503, "mean_on_site_force_constant_N_per_m": {"Ag": 33, "Mo": 737, "P": 979, "O": 320}, "rms_displacement_along_one_axis_at_298_K_Å": {"Ag": 0.146, "Mo": 0.081, "P": 0.077, "O": 0.115}, "rms_displacement_along_one_axis_at_0_K_Å": {"Ag": 0.052, "Mo": 0.034, "P": 0.039, "O": 0.062}, "rms_displacement_by_axis_at_298_K_Å": {"Ag": {"a": 0.141, "b": 0.154, "c": 0.137}, "Mo": {"a": 0.083, "b": 0.081, "c": 0.078}, "P": {"a": 0.084, "b": 0.076, "c": 0.073}, "O": {"a": 0.114, "b": 0.123, "c": 0.109}}}, "structure": {"cell": {"a": 8.147, "b": 6.404, "c": 10.541, "beta": 110.93}, "sites": [["Ag", "2e", -0.016, 0.25, 0.2333], ["Mo", "2e", 0.3292, 0.25, 0.8765], ["Mo", "2e", 0.7485, 0.25, 0.5059], ["Mo", "2e", 0.7647, 0.25, 0.8289], ["P", "2e", 0.3435, 0.25, 0.5607], ["P", "2e", 0.3775, 0.25, 0.1999], ["O", "2e", 0.2747, 0.25, 0.6782], ["O", "2e", 0.4452, 0.25, 0.0814], ["O", "2e", 0.5332, 0.25, 0.3329], ["O", "2e", 0.5443, 0.25, 0.6139], ["O", "2e", 0.5696, 0.25, 0.8836], ["O", "2e", 0.8736, 0.25, 0.7022], ["O", "2e", 0.9026, 0.25, 0.4345], ["O", "2e", 0.9369, 0.25, 0.9756], ["O", "4f", 0.2079, 0.0307, 0.8709], ["O", "4f", 0.2581, 0.06, 0.1906], ["O", "4f", 0.2693, 0.0594, 0.4706]], "relaxed_in": "r²SCAN+U (U = 2.7 eV on Mo)", "starting_structure": "a measured one from the Crystallography Open Database"}, "ground_state": {"method": "r²SCAN+U", "program": "dft", "energy_above_hull_meV_per_atom": 4, "magnetic_order": "ferromagnetic", "kind_of_order_is_decided_in_this_method": false}, "notes_on_the_results": {"notes": ["The zone's boundary is listed only where a wave doubles the cell. The softest mode there has 43% of its kinetic energy on Mo, 36% on O, 11% on P and 10% on Ag, and moves the atoms mostly along b.", "The forces are those of its calculated ferromagnetic order at 0 K.", "The remaining notes are on the crystal's structure and ground state.", "The magnetic order is undecided, since the lowest states are too close to rank with confidence.", "The gap depends on the order: in r²SCAN+U and on the same k-points, another state, with opposed spins and no net moment, has a gap that is 0.16 eV wider."]}, "run_times": {"this_property": ["r²SCAN+U single point, 306 runs (spin-polarised): from 49 s (40 atoms, 64 k-points) to 5.6 min (80 atoms, 32 k-points) on 16 vCPUs (AMD EPYC), summing to 13 h.", "PBEsol+U single point, 2 runs (40 atoms, 24 k-points, spin-polarised): 13 to 15 s each on 16 vCPUs (AMD EPYC).", "PBEsol+U search for the lowest filling of the orbitals (40 atoms, 9 k-points, spin-polarised, light settings): 1.8 min on 4 vCPUs (AMD EPYC).", "PBEsol+U relaxation, 2 runs (40 atoms, spin-polarised): 38 s (72 k-points, 2 steps) and 44 s (24 k-points, 11 steps) on 16 vCPUs (AMD EPYC).", "PBEsol+U single point with band energies, 4 runs (40 atoms, 72 k-points, spin-polarised): from 33 s (bands at 8 k-points) to 57 s (bands at 64 k-points) on 16 vCPUs (AMD EPYC), summing to 3.0 min.", "PBEsol+U DFPT permittivity and Born charges with their ground state (40 atoms, 36 k-points, further k-points of its own for the field's response, spin-polarised): 3.0 min on 16 vCPUs (AMD EPYC).", "phonopy, phonon spectrum and thermal properties from given force constants (40 atoms): 13 s on 4 vCPUs (AMD EPYC).", "phonopy, phonon density of states from given force constants (40 atoms): 5 s on 4 vCPUs (AMD EPYC).", "phonopy, phonon dispersion from given force constants (40 atoms): 2 s on 4 vCPUs (AMD EPYC).", "Together these used 204 vCPU-hours."]}}